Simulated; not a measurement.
{"formula": "W2NiB2", "space_group": "P4/mbm", "property": "plasma frequency and Fermi velocity", "method": {"name": "r²SCAN", "program": "The DFT code and BoltzTraP2 26.3.1", "known_error": "In our tests on 28 metals, its plasma frequencies missed the measured ones by 13% in the median and were mostly too high, most of all in the magnets Fe and FeSn, at 1.7 and 2.6 times the measured."}, "notes": ["BoltzTraP2 interpolated the bands from 200 irreducible k-points. The sums over the Fermi surface are at 300 K, without spin–orbit coupling. The plasma frequency is Drude's, unscreened. All electrons are taken to have one mean free path λ, which isn't calculated. Correlations that make electrons heavier are left out."], "caution": "The crystal's structure or ground state is in some doubt; see the notes after the results.", "structure": {"cell": {"a": 5.676, "c": 3.202}, "sites": [["W", "4g", 0.1789, 0.6789, 0], ["Ni", "2b", 0, 0, 0.5], ["B", "4h", 0.3877, 0.8877, 0.5]], "relaxed_in": "r²SCAN", "starting_structure": "a calculated one from the Open Quantum Materials Database"}, "values": {"plasma_frequency_eV": 4.48, "rms_fermi_velocity_1e5_m_per_s": 4.84, "resistivity_times_mean_free_path_1e-16_ohm_m2": 12.3, "lowest_plasma_frequency_eV": 4.3, "highest_plasma_frequency_eV": 4.57, "resistivity_times_mean_free_path_along_best_axis_1e-16_ohm_m2": 11.9, "resistivity_times_mean_free_path_along_worst_axis_1e-16_ohm_m2": 13.4}, "ground_state": {"method": "r²SCAN", "program": "dft", "energy_above_hull_meV_per_atom": 91, "magnetic_order": "none"}, "notes_on_the_results": {"notes": ["The plasma frequency is 4.57 eV in the ab plane and 4.30 along c, with a root mean square of 4.48. On their own k-mesh, these sums have 0.34 states per eV and atom at the Fermi level.", "The resistivity times λ is 11.9 × 10⁻¹⁶ Ω m² in the ab plane and 13.4 along c, with a harmonic mean of 12.3.", "The remaining notes are on the crystal's structure and ground state.", "The crystal lies 91 meV per atom above another structure of this formula, one from the Materials Project in space group Immm."]}, "run_times": {"this_property": ["r²SCAN single point with band energies (10 atoms, 400 k-points, bands at 84 k-points): 15 s on 4 vCPUs (Intel Xeon).", "r²SCAN single point with band energies, 2 runs (10 atoms, 400 k-points): 5 s (bands at 200 k-points) and 11 s (bands at 320 k-points) on 16 vCPUs (Intel Xeon).", "BoltzTraP2, band interpolation and Boltzmann transport, 2 runs (10 atoms): 7 s (5 bands, 84 irreducible k-points) and 7 s (6 bands, 200 irreducible k-points) on 4 vCPUs (AMD EPYC).", "Together these used 6.2 vCPU-minutes."]}}